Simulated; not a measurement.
{"formula": "Sc5WRu6", "space_group": "Cmmm", "property": "surface energy and work function", "of": {"face": "(0 0 1)", "terminations": ["3 Ru, with Sc2W at 1.53 Å beneath it as cut", "3 Sc, with 3 Ru at 1.65 Å beneath it as cut"]}, "method": {"name": "r²SCAN on a slab", "program": "dft", "known_error": "In our r²SCAN tests, work functions were 0.2 eV too low on average and up to 0.7 (37 faces of 16 crystals), and five elements' mean surface energies within 21% of measurement; compounds' are untested."}, "notes": ["The surface stress is rough: in our test on one face of a metal, it went from 0.8 to 1.9 N/m with the mesh and the thickness.", "The cut breaks 39.8 Sc–Ru (2.70 to 2.84 Å), 6.6 Sc–Sc (3.18 Å) and 3.3 Sc–W (3.18 Å) bonds per nm², for the two new faces together.", "The slab's two sides differ, so its energy and stress are their means, and any pair of numbers is in the order of the terminations.", "The slab is bare and stoichiometric. A learned potential (PET-OMat) chose its cut and starting positions, from which r²SCAN relaxed it, with its middle held. A reconstruction may have been missed, and no other thickness was tried.", "The values leave out spin–orbit coupling."], "structure": {"cell": {"a": 4.487, "b": 13.442, "c": 6.359}, "sites": [["Sc", "2a", 0, 0, 0], ["Sc", "4i", 0, 0.3333, 0], ["Sc", "4j", 0, 0.332, 0.5], ["W", "2d", 0, 0, 0.5], ["Ru", "4l", 0, 0.5, 0.2645], ["Ru", "8n", 0, 0.1601, 0.2567]], "relaxed_in": "r²SCAN", "starting_structure": "a calculated one from the Alexandria database", "slab": {"atoms": 24, "thickness_A": 12.7, "surface_cell": {"a": 4.49, "b": 7.09, "gamma": 108.5}}}, "values": {"mean_surface_energy_J_per_m2": 2.38, "work_function_eV": [3.93, 2.97], "mean_tensile_surface_stress_averaged_over_directions_N_per_m": 1.0, "outer_atoms_move_out_from_slab_middle_A": [{"Ru": -0.09}, {"Sc": -0.07}]}, "ground_state": {"method": "r²SCAN", "program": "dft", "energy_above_hull_meV_per_atom": 0, "magnetic_order": "none"}, "notes_on_the_results": {"notes": ["Another cut of this face gives 2.41 J/m²."]}, "run_times": {"this_property": ["The learned potential PET-OMat, first guess at the structure, which DFT may not use (12 atoms): 12 s on 4 vCPUs (AMD EPYC).", "The learned potential PET-OMat, screening and relaxations of candidate slabs, 3 runs (at most 112 atoms): from 26 s (1 face) to 2.6 min (14 faces) on 16 vCPUs, summing to 4.1 min.", "r²SCAN relaxation in a fixed cell, 4 runs (cell with vacuum): from 16 s (24 atoms, 54 k-points, 5 steps) to 2.3 min (48 atoms, 27 k-points, 6 steps) on 16 vCPUs, summing to 4.7 min.", "r²SCAN single point, 8 runs: from 18 s (24 atoms, 117 k-points, cell with vacuum) to 2.2 min (48 atoms, 65 k-points, cell with vacuum) on 16 vCPUs, summing to 11 min.", "Together these used 5.2 vCPU-hours.", "These runs were for 4 cuts of its faces together."]}}